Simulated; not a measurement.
{"formula": "GdCo2Si2", "space_group": "I4/mmm", "property": "surface energy and work function", "of": {"face": "(1 0 1)", "termination": "Si, with Co at 0.43 Å beneath it as cut"}, "method": {"name": "r²SCAN on a slab", "program": "dft", "known_error": "In our r²SCAN tests on four faces of Fe and Ni, work functions were 0.25 to 1.0 eV too low, and Fe's mean surface energy matched measurement; other magnets' are untested."}, "notes": ["The slab was started in the crystal's magnetic order, and no other was tried at the face.", "The surface stress is rough: in our test on one face of a metal, it went from 0.8 to 1.9 N/m with the mesh and the thickness.", "The moments are sizes, for each element's outermost atoms, however deep those lie. Each is within a sphere whose radius is about 0.4 of its atom's shortest bond, so a change in that bond at the face changes the value by that alone.", "The slab is bare and stoichiometric. A learned potential (PET-OMat, with Tb for Gd) chose its cut and starting positions, from which r²SCAN relaxed it. A reconstruction may have been missed, and no other thickness was tried.", "The remaining notes are on the crystal's structure and ground state.", "r²SCAN can choose the wrong magnetic order in a metal."], "structure": {"cell": {"a": 3.863, "c": 9.795}, "sites": [["Gd", "2a", 0, 0, 0], ["Co", "4d", 0, 0.5, 0.25], ["Si", "4e", 0, 0, 0.3696]], "relaxed_in": "r²SCAN", "starting_structure": "a calculated one from the Materials Project", "slab": {"atoms": 30, "thickness_A": 10.8, "surface_cell": {"a": 3.86, "b": 10.53, "gamma": 90.0}}}, "values": {"surface_energy_J_per_m2": 2.19, "work_function_eV": 4.93, "tensile_surface_stress_averaged_over_directions_N_per_m": 1.2, "outer_atoms_move_out_from_slab_middle_A": {"Si": 0.04}, "moment_within_spheres_of_topmost_atoms_μB": {"Gd": 7.12}, "their_moment_within_spheres_in_the_crystal_μB": {"Gd": 7.11}}, "ground_state": {"method": "r²SCAN", "program": "dft", "energy_above_hull_meV_per_atom": 0, "magnetic_order": "antiferromagnetic"}, "notes_on_the_results": {"notes": ["The cut breaks 19.7 Gd–Si (3.02 Å), 9.8 Co–Co (2.73 Å), 9.8 Co–Si (2.26 Å), 9.8 Gd–Co (3.12 Å) and 4.9 Si–Si (2.55 Å) bonds per nm², for the two new faces together.", "Another cut of this face gives 2.17 J/m²."]}, "run_times": {"this_property": ["The learned potential PET-OMat, first guess at the structure, which DFT may not use (10 atoms): 7 s on 4 vCPUs (Intel Xeon).", "The learned potential PET-OMat, screening and relaxations of candidate slabs, 3 runs (at most 96 atoms): from 34 s (1 face) to 92 s (13 faces) on 16 vCPUs, summing to 3.0 min.", "r²SCAN relaxation in a fixed cell (20 atoms, 100 k-points, spin-polarised, cell with vacuum, 5 steps): 4.7 min on 4 vCPUs (Intel Xeon Platinum 8124M).", "r²SCAN relaxation in a fixed cell (40 atoms, 50 k-points, spin-polarised, cell with vacuum, 4 steps): 8 s on one H100 GPU.", "r²SCAN relaxation in a fixed cell, 3 runs (spin-polarised, cell with vacuum): from 2.6 min (30 atoms, 40 k-points, 6 steps) to 4.0 min (50 atoms, 30 k-points, 6 steps) on 16 vCPUs (AMD EPYC), summing to 9.6 min.", "r²SCAN single point, 5 runs (spin-polarised): from 79 s (10 atoms, 1,372 k-points) to 9.0 min (40 atoms, 98 k-points, cell with vacuum) on 4 vCPUs, summing to 23 min.", "r²SCAN single point, 4 runs (spin-polarised): from 45 s (10 atoms, 1,596 k-points) to 2.5 min (30 atoms, 84 k-points, cell with vacuum) on 16 vCPUs (AMD EPYC), summing to 6.2 min.", "Together these used 6.9 vCPU-hours and 8 s of an H100.", "These runs were for 5 cuts of its faces together."]}}